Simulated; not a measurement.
{"molecule": "Ru(CO)4(PF3)", "what": "How tetracarbonyl(trifluorophosphine)ruthenium ionises, takes up an electron and breaks into ions, in the gas", "formula": "C4F3O4PRu", "ligands": {"CO": "carbonyl", "PF3": "trifluorophosphine"}, "about": "Each species is calculated as one molecule in vacuum, in its lowest form found. Molecules are chosen to fill series, and some have never been made.", "series": ["The ions of M(CO)4(PF3), in the gas", "The ions of Ru(CO)4L (L neutral), in the gas", "The ions of Ru(CO)ₙ(PF3), in the gas", "The ions of Ru(CO)₅₋ₙ(PF3)ₙ, in the gas", "Ions by the loss of CO from M(CO)4(PF3), in the gas", "Ions by the loss of CO from Ru(CO)4L (L neutral), in the gas", "Ions by the loss of CO from Ru(CO)ₙ(PF3), in the gas", "Ions by the loss of PF3 from M(CO)4(PF3), in the gas", "Ions by the loss of L from Ru(CO)4L (L neutral), in the gas", "Ions by the loss of PF3 from Ru(CO)ₙ(PF3), in the gas"], "method": {"program": "PySCF 2.15.1, with density fitting. Our own code converges most of its orbitals, by direct minimisation, moves the atoms, and does some of its sums in a faster order.", "structures": "Relaxed in ωB97X-D3(BJ) and def2-TZVP (def2-SVP on C and H past 12 atoms), with core potentials beyond Kr, and with diffuse s and p functions for an anion. Differences of its forces gave the harmonic vibrations. Hirshfeld's charges and spins rest on spherical, spin-restricted Hartree–Fock atoms in their ground configurations, with fractional fillings.", "search": "A neutral's shapes, conformers and spins were searched with the learned potential OrbMol-v2, and then with DFT. Each ion was relaxed in its likely spins, first in def2-SVP, from the neutral's structure, from forms that the potential proposed and, with up to 8 atoms, from stretched and bent ones. It's the lowest form that any start reached, even if its bonds changed. Other isomers weren't searched for, and may lie lower.", "energies": "Differences of single points on those structures, with all electrons and scalar relativity (X2C), in x2c-TZVPPall with diffuse s, p and d functions (on H, x2c-TZVPall with a diffuse s). Each electronic state is the lowest found in ωB97X-D3(BJ), and the other methods start from it. Open shells are unrestricted, and so is a singlet where that was found to lower it. The main method is ωB97M-V, whose VV10 term is added after convergence, and B2GP-PLYP is a double hybrid. Each species has the spin that is lowest in ωB97M-V, unless all three other functionals put another lower. PBE0, and r²SCAN more so, tend to spread a hole or an extra electron too widely, which makes such ions too stable. An anion counts only if it holds its electron, in ωB97M-V and at its own structure, since the energy of one that doesn't depends on the basis.", "shared_terms": "Every method's value includes the same spin–orbit shift, from two-component X2C with Boettger's screening, in a split-valence basis, with 30% exact and 70% non-collinear Slater exchange, whose spin part is scaled where a transition metal's spin would otherwise change. In tests that scaling itself lowered a state by up to 0.14 eV (2% of an ionisation energy), and which states had it isn't recorded. The shift can also miss much of a degenerate level's lowering, which matters most in small radicals of heavy metals. Adiabatic values and thresholds are for 0 K, with the same unscaled zero-point energies. Vertical ones have none. An affinity is positive where the anion lies below the neutral.", "neutrals_whose_search_was_refined_in_PBE0-D3(BJ)_in_dft": ["Ru(CO)4(PF3)", "Ru(CO)3(PF3)", "CO", "Ru(CO)4", "PF3"]}, "checks_against_measurements": ["On 24 measured vertical ionisation energies of transition metals' compounds (d⁰ and d¹⁰ halides and oxides, metallocenes and two carbonyls), ωB97M-V is off by a mean of 0.22 eV (2.3%), which passes the limit of 5% that was set beforehand, as do its trends. It had no case like this one, so this counts as unchecked.", "On 23 measured adiabatic ionisation energies of transition metals' compounds (small oxides, carbonyls, Cp compounds and three monofluorides), ωB97M-V is off by a mean of 0.22 eV (2.9%), which passes the limit of 5% that was set beforehand, as do its trends. It had no case like this one, so this counts as unchecked.", "On 36 measured adiabatic electron affinities of transition metals' compounds (mostly oxides and carbonyls, with only two halides), ωB97M-V is off by a mean of 0.20 eV (9.8%), which passes the limit of 12% that was set beforehand, as do its trends. It had no case like this one, so this counts as unchecked.", "On 14 measured vertical detachment energies (two thirds of them of metal halides' closed-shell anions), ωB97M-V is off by a mean of 0.13 eV (2.7%), but that is too few to judge. It gave no value for 1 more. Its mean signed error is -2.0%, and its largest is 0.22 eV. Its differences between related molecules are 17% off, and 5 of the 5 that are clearly not zero have the right sign. The other methods' mean errors are PBE0-D3(BJ) 11.1% on 14, r²SCAN-D4 15.0% on 14, B2GP-PLYP-D3(BJ) 5.4% on 14, CCSD(T) 1.2% on 14.", "On 16 measured thresholds of dissociative ionisation (of halomethanes, three hydrides and three carbonyls), ωB97M-V is off by a mean of 0.25 eV (2.1%), which passes the limit of 3% that was set beforehand, as do its trends. It had no case like this one, so this counts as unchecked.", "Vertical affinities and the other thresholds have no check of their own."], "check_of_the_search": "120 of these molecules, of up to 25 atoms, were drawn at random and calculated again from other starts, with twice the search. Of 63 main-group ones, 59 kept their ionisation energies and adiabatic affinity within 0.05 eV (about 0.5% of an ionisation energy), and in 1 a value changed by over 0.2 eV or only one search found the ion. Of 57 with a transition metal, 54 kept their ionisation energies and adiabatic affinity within 0.05 eV (about 0.5% of an ionisation energy), and in none a value changed by over 0.2 eV or only one search found the ion.", "check_in_a_second_code": "Psi4 1.11 repeated ωB97M-V's single points for 56 small molecules drawn at random, from its own first guess and with no search for the electronic state. Of 99 adiabatic ionisation energies and affinities, 88 agree within 0.02 eV (about 0.2% of an ionisation energy, or 1% of an affinity), and 9 differ by over 0.1 eV. In 8 of those Psi4's total energies are the higher, as they would be if it stopped in a higher state. The median difference is 0.3 meV. ", "doubts": ["Some of these results are doubtful; see the notes after them."], "ionisation": {"vertical_ionisation_energy": {"eV": {"ωB97M-V": 8.44, "PBE0-D3(BJ)": 8.54, "r²SCAN-D4": 8.55, "B2GP-PLYP-D3(BJ)": 8.74}, "agreement": "They agree on its sign, and span 0.30 eV (4% of ωB97M-V's).", "of_which_eV": {"spin–orbit": 0.0}}, "adiabatic_ionisation_energy": {"eV": {"ωB97M-V": 7.45, "PBE0-D3(BJ)": 7.59, "r²SCAN-D4": 7.69, "B2GP-PLYP-D3(BJ)": 7.84}, "agreement": "They agree on its sign, and span 0.39 eV (5% of ωB97M-V's).", "of_which_eV": {"zero-point": 0.02, "spin–orbit": 0.0}}, "the_ion's_relaxation_from_the_neutral's_structure_in_ωB97M-V_eV": -1.01, "the_orbital_that_is_emptied_in_ωB97M-V": {"percent_on": {"Ru 4d": 45, "C 2p": 20, "O 2p": 15, "P 3s": 7}, "rms_radius_Å": 1.9, "without_that_electron_it_is_a": "doublet"}}, "attachment": {"adiabatic_electron_affinity": {"eV": {"ωB97M-V": 0.72, "PBE0-D3(BJ)": 0.93, "r²SCAN-D4": 1.09, "B2GP-PLYP-D3(BJ)": 0.85}, "agreement": "They agree on its sign, and span 0.37 eV (51% of ωB97M-V's).", "of_which_eV": {"zero-point": 0.09, "spin–orbit": 0.0}}, "anion's_vertical_detachment_energy": {"eV": {"ωB97M-V": 2.05, "PBE0-D3(BJ)": 2.33, "r²SCAN-D4": 2.39, "B2GP-PLYP-D3(BJ)": 2.22}, "agreement": "They agree on its sign, and span 0.34 eV (17% of ωB97M-V's).", "of_which_eV": {"spin–orbit": 0.0}}, "the_extra_electron's_orbital_in_the_relaxed_anion_in_ωB97M-V": {"percent_on": {"C 2p": 41, "O 2p": 22, "Ru 4d": 18, "C 2s": 10, "beyond the free atoms' filled and partly filled shells": 5}, "rms_radius_Å": 1.9, "without_that_electron_it_is_a": "singlet"}, "notes": ["At the neutral's structure, Ru(CO)4(PF3)⁻ isn't bound in these calculations, so no vertical affinity is given."]}, "breaking": {"a_threshold_is": "The least energy that an electron has to bring, for two parts at rest in their lowest forms. An ion can appear later than that, since no barrier or rate of breaking is calculated, and attachment happens only at the molecule's resonances, which aren't calculated either. A negative threshold means that the step gives out energy. To break a bond into neutrals or an ion pair, an electron usually has to excite the molecule first, which can take several eV more than the energy given. Only the breaks that are listed were calculated, and another, such as one within a ligand or the loss of H2 or HX, may need less.", "breaks": [{"parts": [{"species": "Ru(CO)3(PF3)", "name": "tricarbonyl(trifluorophosphine)ruthenium", "spins": {"Ru(CO)3(PF3)": "singlet", "Ru(CO)3(PF3)⁺": "doublet", "Ru(CO)3(PF3)⁻": "doublet"}, "in_ωB97M-V_eV": {"adiabatic ionisation energy": 7.25, "adiabatic electron affinity": 1.99}}, {"species": "CO", "name": "carbon monoxide", "spins": {"CO": "singlet", "CO⁺": "doublet"}, "in_ωB97M-V_eV": {"adiabatic ionisation energy": 14.21}, "notes": ["No form of CO⁻ was found that holds its electron and lies less than 1 eV above CO, in ωB97X-D3(BJ) and without zero-point energy."]}], "thresholds": [{"bond dissociation energy at 0 K": "Ru(CO)4(PF3) → Ru(CO)3(PF3) + CO", "eV": {"ωB97M-V": 1.39, "PBE0-D3(BJ)": 1.57, "r²SCAN-D4": 1.63, "B2GP-PLYP-D3(BJ)": 1.57}, "agreement": "They agree on its sign, and span 0.24 eV (17% of ωB97M-V's).", "of_which_eV": {"zero-point": -0.09, "spin–orbit": 0.0}}, {"dissociative ionisation": "e⁻ + Ru(CO)4(PF3) → Ru(CO)3(PF3)⁺ + CO + 2 e⁻", "eV": {"ωB97M-V": 8.65, "PBE0-D3(BJ)": 9.05, "r²SCAN-D4": 9.3, "B2GP-PLYP-D3(BJ)": 9.38}, "agreement": "They agree on its sign, and span 0.73 eV (8% of ωB97M-V's).", "of_which_eV": {"zero-point": -0.08, "spin–orbit": 0.0}, "dissociation_energy_of_Ru(CO)4(PF3)⁺_into_these_in_ωB97M-V_eV": 1.19}, {"dissociative ionisation": "e⁻ + Ru(CO)4(PF3) → Ru(CO)3(PF3) + CO⁺ + 2 e⁻", "eV": {"ωB97M-V": 15.61, "PBE0-D3(BJ)": 15.55, "r²SCAN-D4": 15.46, "B2GP-PLYP-D3(BJ)": 15.6}, "agreement": "They agree on its sign, and span 0.15 eV (1% of ωB97M-V's).", "of_which_eV": {"zero-point": -0.09, "spin–orbit": 0.0}, "dissociation_energy_of_Ru(CO)4(PF3)⁺_into_these_in_ωB97M-V_eV": 8.15}, {"dissociative attachment": "e⁻ + Ru(CO)4(PF3) → Ru(CO)3(PF3)⁻ + CO", "eV": {"ωB97M-V": -0.6, "PBE0-D3(BJ)": -0.59, "r²SCAN-D4": -0.69, "B2GP-PLYP-D3(BJ)": -0.67}, "agreement": "They agree on its sign, and span 0.10 eV (17% of ωB97M-V's).", "of_which_eV": {"zero-point": -0.14, "spin–orbit": 0.0}, "dissociation_energy_of_Ru(CO)4(PF3)⁻_into_these_in_ωB97M-V_eV": 0.12}, {"ion pair": "e⁻ + Ru(CO)4(PF3) → Ru(CO)3(PF3)⁻ + CO⁺ + e⁻", "eV": {"ωB97M-V": 13.62, "PBE0-D3(BJ)": 13.39, "r²SCAN-D4": 13.15, "B2GP-PLYP-D3(BJ)": 13.36}, "agreement": "They agree on its sign, and span 0.47 eV (3% of ωB97M-V's).", "of_which_eV": {"zero-point": -0.13, "spin–orbit": 0.0}}]}, {"parts": [{"species": "Ru(CO)4", "name": "tetracarbonylruthenium", "spins": {"Ru(CO)4": "singlet", "Ru(CO)4⁺": "doublet", "Ru(CO)4⁻": "doublet"}, "in_ωB97M-V_eV": {"adiabatic ionisation energy": 7.14, "adiabatic electron affinity": 1.7}}, {"species": "PF3", "name": "phosphorus trifluoride", "spins": {"PF3": "singlet", "PF3⁺": "doublet", "PF3⁻": "doublet"}, "in_ωB97M-V_eV": {"adiabatic ionisation energy": 11.4, "adiabatic electron affinity": -0.36}}], "thresholds": [{"bond dissociation energy at 0 K": "Ru(CO)4(PF3) → Ru(CO)4 + PF3", "eV": {"ωB97M-V": 1.47, "PBE0-D3(BJ)": 1.5, "r²SCAN-D4": 1.5, "B2GP-PLYP-D3(BJ)": 1.58}, "agreement": "They agree on its sign, and span 0.11 eV (7% of ωB97M-V's).", "of_which_eV": {"zero-point": -0.08, "spin–orbit": 0.0}}, {"dissociative ionisation": "e⁻ + Ru(CO)4(PF3) → Ru(CO)4⁺ + PF3 + 2 e⁻", "eV": {"ωB97M-V": 8.61, "PBE0-D3(BJ)": 8.98, "r²SCAN-D4": 9.22, "B2GP-PLYP-D3(BJ)": 9.37}, "agreement": "They agree on its sign, and span 0.76 eV (9% of ωB97M-V's).", "of_which_eV": {"zero-point": -0.06, "spin–orbit": 0.0}, "dissociation_energy_of_Ru(CO)4(PF3)⁺_into_these_in_ωB97M-V_eV": 1.16}, {"dissociative ionisation": "e⁻ + Ru(CO)4(PF3) → Ru(CO)4 + PF3⁺ + 2 e⁻", "eV": {"ωB97M-V": 12.87, "PBE0-D3(BJ)": 12.69, "r²SCAN-D4": 12.53, "B2GP-PLYP-D3(BJ)": 12.83}, "agreement": "They agree on its sign, and span 0.34 eV (3% of ωB97M-V's).", "of_which_eV": {"zero-point": -0.05, "spin–orbit": 0.0}, "dissociation_energy_of_Ru(CO)4(PF3)⁺_into_these_in_ωB97M-V_eV": 5.41}, {"dissociative attachment": "e⁻ + Ru(CO)4(PF3) → Ru(CO)4⁻ + PF3", "eV": {"ωB97M-V": -0.23, "PBE0-D3(BJ)": -0.42, "r²SCAN-D4": -0.62, "B2GP-PLYP-D3(BJ)": -0.38}, "agreement": "They agree on its sign, and span 0.39 eV (170% of ωB97M-V's).", "of_which_eV": {"zero-point": -0.11, "spin–orbit": 0.0}, "dissociation_energy_of_Ru(CO)4(PF3)⁻_into_these_in_ωB97M-V_eV": 0.49}, {"dissociative attachment": "e⁻ + Ru(CO)4(PF3) → Ru(CO)4 + PF3⁻", "eV": {"ωB97M-V": 1.83, "PBE0-D3(BJ)": 1.71, "r²SCAN-D4": 1.67, "B2GP-PLYP-D3(BJ)": 1.92}, "agreement": "They agree on its sign, and span 0.25 eV (14% of ωB97M-V's).", "of_which_eV": {"zero-point": -0.16, "spin–orbit": 0.0}, "dissociation_energy_of_Ru(CO)4(PF3)⁻_into_these_in_ωB97M-V_eV": 2.55}, {"ion pair": "e⁻ + Ru(CO)4(PF3) → Ru(CO)4⁺ + PF3⁻ + e⁻", "eV": {"ωB97M-V": 8.97, "PBE0-D3(BJ)": 9.19, "r²SCAN-D4": 9.39, "B2GP-PLYP-D3(BJ)": 9.71}, "agreement": "They agree on its sign, and span 0.74 eV (8% of ωB97M-V's).", "of_which_eV": {"zero-point": -0.15, "spin–orbit": 0.0}}]}], "notes": ["In ωB97M-V the lowest dissociative ionisation here is e⁻ + Ru(CO)4(PF3) → Ru(CO)4⁺ + PF3 + 2 e⁻, at 8.61 eV. It's the lowest in the other methods too.", "In ωB97M-V the lowest dissociative attachment here is e⁻ + Ru(CO)4(PF3) → Ru(CO)3(PF3)⁻ + CO, at -0.60 eV. It's the lowest in the other methods too."]}, "structures": [{"species": "Ru(CO)4(PF3)", "spin": "singlet", "in_ωB97X-D3(BJ)": {"parts": [{"part": "Ru", "count": 1, "Hirshfeld_charge_e": 0.11}, {"part": "CO", "count": 2, "distances_Å": {"Ru–C": 1.947}, "Hirshfeld_charge_e": 0.01}, {"part": "CO", "count": 2, "distances_Å": {"Ru–C": 1.948}, "Hirshfeld_charge_e": -0.06}, {"part": "PF3", "count": 1, "distances_Å": {"Ru–P": 2.21}, "Hirshfeld_charge_e": -0.04}], "angles_degrees": {"C–Ru–C": [90, 126, 178], "C–Ru–P": [91, 116, 118]}, "zero_point_energy_eV": 1.209, "atoms_Å": "Ru 0.000 0.000 0.000; C 1.735 -0.130 -0.874; O 2.748 -0.207 -1.385; C -0.302 -1.895 -0.340; O -0.487 -3.000 -0.554; C -1.715 0.098 0.916; O -2.717 0.158 1.450; C 0.867 0.772 1.572; O 1.371 1.237 2.484; F -0.530 2.928 -1.455; P -0.726 1.376 -1.569; F -2.256 1.404 -1.901; F -0.170 1.225 -3.026"}}, {"species": "Ru(CO)4(PF3)⁺", "spin": "doublet", "⟨S²⟩_in_ωB97M-V": 0.75, "starts_relaxed": {"by the learned potential": 22, "by DFT": 3}, "in_ωB97X-D3(BJ)": {"parts": [{"part": "Ru", "count": 1, "Hirshfeld_charge_e": 0.25, "Hirshfeld_spin": 0.59}, {"part": "CO", "count": 4, "distances_Å": {"Ru–C": 1.991}, "Hirshfeld_charge_e": 0.13, "Hirshfeld_spin": 0.08}, {"part": "PF3", "count": 1, "distances_Å": {"Ru–P": 2.249}, "Hirshfeld_charge_e": 0.21, "Hirshfeld_spin": 0.09}], "angles_degrees": {"C–Ru–C": [89, 90, 170], "C–Ru–P": [95]}, "zero_point_energy_eV": 1.228, "atoms_Å": "Ru 0.000 0.000 0.000; C 1.814 -0.222 -0.791; O 2.833 -0.335 -1.255; C -0.596 -1.639 -0.957; O -0.939 -2.556 -1.515; C -1.700 -0.005 1.038; O -2.669 0.008 1.611; C 0.714 1.419 1.204; O 1.109 2.238 1.868; F -0.482 2.920 -1.370; P -0.737 1.415 -1.585; F -2.253 1.414 -1.872; F -0.173 1.224 -3.008"}}, {"species": "Ru(CO)4(PF3)⁻", "spin": "doublet", "⟨S²⟩_in_ωB97M-V": 0.76, "starts_relaxed": {"by the learned potential": 19, "by DFT": 4}, "in_ωB97X-D3(BJ)": {"parts": [{"part": "Ru", "count": 1, "Hirshfeld_charge_e": 0.08, "Hirshfeld_spin": 0.23}, {"part": "CO", "count": 1, "distances_Å": {"Ru–C": 2.186}, "Hirshfeld_charge_e": -0.33, "Hirshfeld_spin": 0.63}, {"part": "CO", "count": 2, "distances_Å": {"Ru–C": 1.919}, "Hirshfeld_charge_e": -0.19, "Hirshfeld_spin": 0.03}, {"part": "CO", "count": 1, "distances_Å": {"Ru–C": 1.907}, "Hirshfeld_charge_e": -0.17, "Hirshfeld_spin": 0.04}, {"part": "PF3", "count": 1, "distances_Å": {"Ru–P": 2.199}, "Hirshfeld_charge_e": -0.19, "Hirshfeld_spin": 0.04}], "angles_degrees": {"C–Ru–C": [85, 95, 119, 180], "C–Ru–P": [87, 93, 120]}, "zero_point_energy_eV": 1.122, "atoms_Å": "Ru 0.000 0.000 0.000; C 1.929 0.195 -1.009; O 2.960 -0.344 -0.819; C 0.088 -1.837 -0.548; O 0.131 -2.949 -0.855; C -1.684 -0.172 0.879; O -2.689 -0.301 1.430; C 0.960 0.540 1.571; O 1.526 0.851 2.528; F -0.084 2.972 -1.511; P -0.740 1.524 -1.402; F -2.242 2.039 -1.308; F -0.751 1.303 -2.980"}}], "notes_on_the_results": {"doubts": ["ωB97M-V lies 0.41 eV outside the other functionals' range for e⁻ + Ru(CO)4(PF3) → Ru(CO)3(PF3)⁺ + CO + 2 e⁻ (and over 0.3 eV for 1 more threshold), so the main value is unsure. In smaller compounds of transition metals where it did so, CCSD(T) usually lay towards the others."]}, "run_times": ["ωB97X-D3(BJ) relaxations of a neutral species, with its vibrations, and its single points in four functionals and with spin–orbit coupling, and its ions at that structure, its Hartree–Fock orbitals and its dipole in small fields, in PySCF (13 atoms): 1,487 s on 16 vCPUs (AMD EPYC).", "search over the ions' shapes, conformers and spins, with the learned potential OrbMol-v2, 4 runs (4 to 13 atoms): 19 to 68 s each on 4 vCPUs (AMD EPYC, Intel Xeon).", "ωB97X-D3(BJ) relaxations of a cation, with its vibrations, and its single points in four functionals and with spin–orbit coupling, in PySCF (13 atoms): 1,411 s on 16 vCPUs (AMD EPYC).", "ωB97X-D3(BJ) relaxations of an anion, with its vibrations, and its single points in four functionals and with spin–orbit coupling, in PySCF (13 atoms): 2,925 s on 16 vCPUs (AMD EPYC).", "ωB97X-D3(BJ) relaxations of a neutral species, with its vibrations, and its single points in four functionals and with spin–orbit coupling, and its ions at that structure, its Hartree–Fock orbitals and its dipole in small fields, in PySCF, 2 runs (9 to 11 atoms): 1,235 to 3,251 s each on 8 vCPUs (AMD EPYC).", "ωB97X-D3(BJ) relaxations of a cation, with its vibrations, and its single points in four functionals and with spin–orbit coupling, in PySCF, 2 runs (9 to 11 atoms): 1,551 to 2,113 s each on 8 vCPUs (AMD EPYC, Intel Xeon).", "ωB97X-D3(BJ) relaxations of an anion, with its vibrations, and its single points in four functionals and with spin–orbit coupling, in PySCF, 2 runs (9 to 11 atoms): 1,226 to 3,090 s each on 8 vCPUs (AMD EPYC).", "ωB97X-D3(BJ) relaxations of a neutral species, with its vibrations, and its single points in four functionals and with spin–orbit coupling, and its ions at that structure, its Hartree–Fock orbitals and its dipole in small fields, in PySCF, 2 runs (2 to 4 atoms): 21 to 63 s each on 4 vCPUs (AMD EPYC).", "ωB97X-D3(BJ) relaxations of a cation, with its vibrations, and its single points in four functionals and with spin–orbit coupling, in PySCF, 2 runs (2 to 4 atoms): 26 to 135 s each on 4 vCPUs (AMD EPYC).", "ωB97X-D3(BJ) relaxations of an anion, in PySCF (2 atoms): 14 s on 4 vCPUs (AMD EPYC).", "ωB97X-D3(BJ) relaxations of an anion, with its vibrations, and its single points in four functionals and with spin–orbit coupling, in PySCF (4 atoms): 226 s on 4 vCPUs (AMD EPYC)."]}